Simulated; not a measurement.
{"material": "amorphous Ge₁₁Sb₁₀Te₇₉", "nominal_atomic_percent": {"Ge": 11.0, "Sb": 10.0, "Te": 79.0}, "how_its_cells_were_made": "A learned potential (a NEP) cooled 6 melts of about 100 atoms (starting temperature 1200 K) at 0.7 K/ps, under 0.3 GPa, and another, PET-MAD, annealed them. VASP, in r²SCAN+rVV10 without spin, then relaxed each glass's atoms and volume at 0 K. The melts were cooled under a load, which was chosen to bring six trial glasses near their measured densities. So fast a quench leaves more disorder than a real glass has, and the composition may really crystallise or unmix.", "cell": "Number 2 of 6. One cell's values scatter about the glass's.", "atoms_in_the_cell": {"Ge": 11, "Sb": 10, "Te": 79}, "structure": {"method": "A learned potential's quench, last relaxed in r²SCAN+rVV10 by our DFT code.", "cubic_cell_side_angstrom": 15.258, "positions_angstrom": {"Ge": [[8.8, 2.82, 14.43], [0.61, 13.55, 13.45], [6.1, 12.78, 1.62], [12.26, 7.9, 7.85], [0.63, 5.9, 0.19], [10.29, 11.53, 10.68], [3.12, 12.01, 10.57], [12.99, 4.05, 8.47], [0.4, 10.04, 14.72], [1.75, 4.0, 11.63], [3.63, 4.91, 2.48]], "Sb": [[5.17, 5.41, 9.22], [3.52, 0.56, 11.85], [11.63, 0.98, 7.06], [12.6, 9.5, 2.61], [0.47, 2.1, 14.79], [0.91, 4.22, 6.76], [9.98, 6.32, 13.13], [8.0, 2.52, 4.84], [5.85, 11.98, 7.85], [11.61, 2.38, 2.8]], "Te": [[14.08, 8.01, 0.16], [5.56, 0.95, 6.63], [15.17, 5.27, 9.21], [10.47, 8.94, 10.92], [4.32, 13.95, 9.22], [12.63, 4.9, 13.11], [5.32, 6.34, 3.91], [4.74, 9.94, 14.55], [6.24, 4.67, 5.94], [4.82, 11.46, 3.52], [1.99, 8.07, 9.66], [6.32, 0.31, 12.22], [12.03, 11.2, 4.9], [3.35, 6.88, 7.49], [6.46, 8.85, 6.35], [10.07, 8.44, 1.81], [9.05, 5.2, 0.27], [12.61, 7.03, 3.96], [9.63, 12.05, 2.12], [10.48, 8.89, 14.31], [3.52, 10.83, 6.46], [7.47, 10.74, 4.56], [6.6, 2.85, 2.32], [7.23, 10.99, 0.11], [0.39, 0.6, 5.12], [3.15, 12.75, 13.13], [8.6, 7.05, 6.25], [10.26, 9.31, 6.83], [9.93, 4.38, 3.84], [0.5, 10.1, 3.62], [8.08, 14.36, 2.26], [13.25, 9.25, 9.87], [10.74, 15.02, 11.93], [12.05, 12.17, 8.85], [12.88, 0.66, 13.39], [10.63, 1.25, 0.28], [3.78, 2.32, 2.67], [6.65, 11.21, 11.84], [3.5, 6.14, 11.48], [15.2, 0.05, 11.66], [6.97, 7.08, 12.46], [1.15, 5.67, 3.12], [1.71, 1.6, 7.53], [14.07, 11.65, 13.44], [10.43, 0.28, 4.25], [3.17, 2.63, 13.84], [6.62, 1.26, 14.85], [13.94, 14.26, 6.6], [0.59, 14.73, 0.54], [1.99, 8.69, 13.14], [7.12, 1.65, 8.82], [0.36, 9.95, 7.99], [8.1, 12.84, 9.98], [11.0, 5.76, 8.74], [4.7, 9.91, 10.28], [6.77, 13.84, 5.87], [10.36, 12.53, 13.1], [12.62, 1.84, 9.73], [5.83, 7.84, 0.77], [2.44, 8.12, 3.95], [7.19, 7.44, 9.7], [13.45, 4.5, 0.46], [14.86, 6.92, 12.8], [10.14, 13.81, 7.56], [9.28, 2.93, 7.69], [3.35, 2.69, 9.84], [4.18, 5.71, 0.05], [1.6, 11.34, 1.43], [13.3, 13.38, 3.68], [13.47, 3.48, 5.92], [2.89, 13.79, 3.49], [2.04, 13.14, 6.09], [4.26, 14.32, 0.74], [14.24, 7.47, 6.16], [9.08, 3.27, 11.82], [0.67, 2.59, 2.33], [6.52, 4.32, 12.16], [12.08, 12.76, 1.07], [0.66, 12.08, 9.78]]}}, "density": {"method": "The volume that VASP's r²SCAN+rVV10 gave after the learned potential's quench.", "known_error": "It was about 4% under the measured density in 32 chalcogenide glasses and films.", "g_per_cm3": 5.66}, "thermal_conductivity": {"method": "Calculated by the harmonic theory of Allen and Feldman, in r²SCAN+rVV10 without spin, by our plane-wave PAW DFT code. That relaxed the cell's atoms again at its volume, to 0.003 eV/Å, and found its force constants by perturbation theory, at 300 eV and Γ. They were interpolated to 4×4×4 wavevectors. The long-ranged forces of the Born charges are left out in this cell, where the filled and empty levels at that k-point, which may be a defect's, lie within 0.5 eV, and the levels there are smeared by 0.05 eV. A mode's diffusivity sums its couplings to the others by the heat flux, and we gave that sum's delta function a Gaussian's standard deviation of 0.25 meV, which is four spacings of the lower half of the modes. The modes have Bose–Einstein statistics, and the structure is frozen at every temperature. Anharmonicity, the long free paths of sound waves, any electrons' heat and a film's interfaces are left out.", "known_error": "It usually reads low, and it failed its check on changes. For about 35 chalcogenide glasses and films at room temperature, it gave a median of about 0.75 of the measured value, and 0.6 to 1.15 for eight in ten. Most bulk selenides read about 0.7, as did Ge₂Sb₂Te₅, the best-measured film, while one laboratory's films and two Te-rich glasses mostly read high. It followed the changes among bulk Ge–Ga–Se glasses, but among like tellurides it did worse than assuming none. Other temperatures are unchecked, and many such glasses soften or crystallise below 600 K.", "at_300_k_w_per_m_k": 0.134, "along_x_y_and_z_at_300_k_w_per_m_k": [0.139, 0.136, 0.126], "by_temperature_w_per_m_k": {"100 K": 0.127, "150 K": 0.131, "200 K": 0.133, "250 K": 0.133, "300 K": 0.134, "400 K": 0.134, "500 K": 0.134, "600 K": 0.134}}, "run_times": ["r²SCAN+rVV10 relaxation, perturbation theory and Allen–Feldman sums in our DFT code (100 atoms): 3,503 s on 16 vCPUs (AMD EPYC)."]}